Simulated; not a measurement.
{"formula": "In4CrCl7", "space_group": "C2/m", "property": "Bader charges", "method": {"name": "r²SCAN+U+rVV10 (U = 1 eV on Cr), with Bader's analysis of the density", "program": "our DFT code", "known_error": "In our tests on over 100 crystals, our DFT code's and VASP's mean charges of an element differed by 0.01 e in the median, and by about 0.3 e at most, in perchlorates, where our DFT code's match a calculation with all the electrons."}, "notes": ["Sites are numbered by element in the order of the structure's list, and are given only where an element's atoms differ by 0.05 e or more.", "A Bader charge is not an oxidation state: in a salt it's usually smaller, and in an alloy it also counts how the atoms share the space.", "Our own script averages the atoms' charges, and gives any maximum of the density on a bond between two like atoms of a non-metal or metalloid to those atoms.", "Electrons between the atoms, as in an electride, count as an atom's unless the density has a maximum there.", "The remaining notes are on the crystal's structure and ground state.", "r²SCAN+U+rVV10 can choose the wrong magnetic order, or give one to a crystal that really has none."], "caution": "The crystal's structure or ground state is in some doubt; see the notes after the results.", "values": {"mean_charges_e": {"In": 0.85, "Cr": 1.52, "Cl": -0.7}, "charges_of_unlike_sites_e": {"In1": 0.8, "In2": 0.9}, "mean_basin_volumes_Å3": {"In": 26.8, "Cr": 10.0, "Cl": 28.2}}, "structure": {"cell": {"a": 19.324, "b": 4.951, "c": 6.829, "beta": 105.74}, "sites": [["In", "4i", 0.3131, 0, 0.7902], ["In", "4i", 0.4234, 0, 0.3712], ["Cr", "2a", 0, 0, 0], ["Cl", "2b", 0, 0.5, 0], ["Cl", "4i", 0.083, 0, 0.3299], ["Cl", "4i", 0.1014, 0, 0.857], ["Cl", "4i", 0.282, 0, 0.3405]], "relaxed_in": "r²SCAN+U+rVV10 (U = 1 eV on Cr)", "starting_structure": "a calculated one from the Alexandria database"}, "ground_state": {"method": "r²SCAN+U+rVV10", "program": "our DFT code", "energy_above_hull_meV_per_atom": 49, "magnetic_order": "ferromagnetic", "kind_of_order_is_decided_in_this_method": false}, "notes_on_the_results": {"notes": ["The remaining notes are on the crystal's structure and ground state.", "The magnetic order is undecided, since the lowest states are too close to rank with confidence.", "The crystal comes out as a metal with its U, which suits insulators: a U favours moments, and an order of charges or orbitals that would open a gap can be missed."]}, "run_times": {"this_property": ["Our DFT code, r²SCAN+U+rVV10 single point with Bader charges (12 atoms, 288 k-points, spin-polarised): 62 s on 16 vCPUs (Intel Xeon)."]}}